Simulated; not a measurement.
{"formula": "HfCrMn", "space_group": "Imma", "property": "orbital make-up of the electronic states", "method": {"name": "r²SCAN, with Löwdin's projections of the states", "program": "our DFT code", "known_error": "In our tests on 61 crystals, our DFT code and VASP agreed within 0.05 eV on a centre and 1 point on a share nine times in ten, but another choice of orbitals often changes a share by 10 to 60% of itself, and typically moves a centre by 0.1 eV, or by 0.3 for an early metal's d and 0.7 for a metal's p."}, "notes": ["Our DFT code projects the states on free atoms' orbitals, made orthogonal by Löwdin's method, and our own script averages over energy, so counts and shares are approximate.", "A shell's centre is the mean energy of the middle 80% of its filled states, over all its element's atoms, and its marks are the means around their 10% and 90% points. Its count includes its share of the bonds, so a formally empty shell has one too.", "Energies are from the Fermi level, and states are counted down to −12 eV, or −17 for Hf 5d and Cr 3d. A shell may have gaps between its marks, so its centre is a mean and needn't be a level. Weight in a distant band can pull a mark far out, and the centre too.", "Densities of states are of both spins, and are converged to about 5%, except beside narrow peaks and in dips. Those at the Fermi level are averaged over about 0.1 eV, so beside a steep edge they take in its tail.", "The rest of the states lies in shells that aren't named, such as most elements' outer s, or in no orbital, as between the atoms. Most metals' empty p shells aren't projected on, so their neighbours' counts and shares take in part of that weight.", "These states are calculated without spin–orbit coupling, which would split Hf 5d.", "The remaining notes are on the crystal's structure and ground state.", "r²SCAN puts the magnetic metals Cr, Fe and Co too low in energy beside many of their compounds, so one that has been made can seem unstable, most of all where that element is among its competing phases.", "r²SCAN can give a metal moments that are too large, or that the real one lacks, and can choose the wrong order.", "r²SCAN's large moments on Cr made several metals' volumes over 5% too large in our tests."], "values": {"filled_shells": {"Hf 5d": {"electrons_per_atom": 3.1, "centre_eV": -1.92, "lower_mark_eV": -4.1, "upper_mark_eV": -0.4}, "Cr 3d": {"electrons_per_atom": 5.1, "centre_eV": -2.09, "lower_mark_eV": -3.7, "upper_mark_eV": -0.6}, "Mn 3d": {"electrons_per_atom": 5.7, "centre_eV": -2.57, "lower_mark_eV": -3.9, "upper_mark_eV": -0.9}}, "states_at_the_fermi_level_per_eV_per_atom": 0.81, "mean_states_per_eV_per_atom_in_ranges_from_the_fermi_level": {"−1.5 to 0 eV": 1.04, "−0.3 to 0 eV": 0.77, "0 to 0.3 eV": 0.75, "0 to 1.5 eV": 1.06}, "shares_at_the_fermi_level_percent": {"Hf 5d": 32, "Cr 3d": 27, "Mn 3d": 26, "the rest": 16}, "states_at_the_fermi_level_per_eV_per_atom_of_its_element": {"Hf 5d": 0.77, "Cr 3d": 0.66, "Mn 3d": 0.62}}, "structure": {"cell": {"a": 5.276, "b": 5.169, "c": 6.977}, "sites": [["Hf", "4e", 0, 0.25, 0.6254], ["Cr", "4c", 0.25, 0.25, 0.25], ["Mn", "4a", 0, 0, 0]], "relaxed_in": "r²SCAN", "starting_structure": "a calculated one from the Open Quantum Materials Database"}, "ground_state": {"method": "r²SCAN", "program": "our DFT code", "energy_above_hull_meV_per_atom": 38, "magnetic_order": "ferrimagnetic"}, "notes_on_the_results": {"notes": ["Within 1.5 eV of the Fermi level the density of states, per eV and atom and averaged over about 0.1 eV, is highest (1.71) at +0.90 eV. Within 1.5 eV of the Fermi level it is lowest (0.54) at +0.40 eV."]}, "run_times": {"this_property": ["Our DFT code, r²SCAN single point with density of states (6 atoms, 10×10×10 k-mesh, 18×18×18 k-mesh for the density of states, spin-polarised): 67 s on 16 vCPUs (AMD EPYC)."]}}